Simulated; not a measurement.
{"material": "amorphous Pb₂₉Zn₁₇La₁₀Te₄₄ oxide", "nominal_atomic_percent": {"La": 4.02, "O": 59.84, "Pb": 11.65, "Te": 17.67, "Zn": 6.83}, "how_its_cells_were_made": "The learned potential PET-MAD-S 1.6 cooled 6 melts of about 102 atoms (starting temperature 3600 to 4200 K) at 79 to 92 K/ps, with its pressure corrected to DFT's, to 45% of their starting temperature, and then to 300 K in a few ps. VASP, in r²SCAN+rVV10 without spin, then relaxed each glass's atoms and volume at 0 K. Springs kept the hot anions from pairing. So fast a quench leaves more disorder than a real glass has, and the composition may really crystallise or unmix.", "cell": "Number 1 of 6. One cell's values scatter about the glass's.", "atoms_in_the_cell": {"La": 4, "O": 61, "Pb": 12, "Te": 18, "Zn": 7}, "structure": {"method": "A learned potential's quench, last relaxed in r²SCAN+rVV10 by our DFT code.", "cubic_cell_side_angstrom": 11.96, "positions_angstrom": {"La": [[0.19, 3.29, 7.15], [9.61, 6.42, 8.52], [5.72, 1.5, 10.95], [4.47, 0.95, 7.59]], "O": [[3.49, 1.01, 5.55], [2.54, 11.92, 0.97], [10.63, 9.92, 11.23], [3.21, 7.62, 1.11], [4.83, 8.89, 7.38], [2.65, 8.27, 5.8], [11.22, 4.53, 11.72], [8.98, 4.09, 1.27], [1.27, 2.52, 9.25], [7.4, 8.56, 3.03], [7.47, 1.76, 8.69], [7.89, 4.44, 8.29], [0.21, 11.71, 3.52], [6.26, 1.43, 3.94], [6.41, 11.91, 6.45], [2.79, 11.28, 8.05], [0.93, 9.32, 8.23], [1.35, 10.8, 5.84], [3.38, 0.96, 10.25], [3.17, 3.19, 7.16], [9.1, 6.72, 10.82], [11.44, 0.74, 1.09], [6.32, 4.01, 2.21], [5.17, 8.68, 10.12], [1.39, 5.55, 6.93], [3.51, 5.54, 5.07], [2.18, 5.24, 2.53], [8.73, 0.88, 5.12], [9.66, 10.01, 3.86], [2.64, 10.01, 3.51], [4.9, 3.21, 9.39], [8.0, 4.92, 4.28], [7.66, 11.93, 10.48], [10.21, 4.85, 6.3], [8.12, 11.03, 1.74], [11.13, 4.49, 9.06], [5.97, 2.95, 6.74], [5.23, 11.18, 9.16], [10.0, 1.28, 10.46], [4.74, 5.64, 7.74], [7.43, 2.1, 0.49], [0.85, 9.3, 1.35], [5.24, 6.62, 2.8], [11.75, 6.91, 9.84], [8.11, 6.65, 6.41], [0.64, 6.8, 0.45], [0.78, 11.9, 10.47], [10.6, 10.68, 6.49], [11.18, 2.45, 3.4], [4.21, 2.26, 0.87], [7.61, 8.94, 11.72], [5.3, 11.49, 0.17], [0.2, 1.38, 6.0], [9.87, 1.77, 7.77], [4.91, 8.98, 4.4], [10.47, 8.0, 6.32], [11.44, 5.24, 2.92], [7.19, 7.31, 8.88], [9.56, 8.97, 8.66], [1.17, 3.97, 4.65], [2.5, 1.76, 3.1]], "Pb": [[5.34, 6.88, 5.16], [2.81, 7.87, 8.04], [11.83, 9.43, 4.67], [7.36, 6.08, 2.33], [10.33, 6.22, 1.03], [0.62, 8.99, 10.79], [5.12, 8.9, 2.16], [3.68, 10.57, 10.86], [6.72, 7.03, 11.0], [4.46, 2.93, 4.81], [9.18, 3.49, 10.94], [4.1, 5.25, 1.37]], "Te": [[7.8, 2.86, 2.16], [3.44, 9.93, 5.23], [3.65, 4.32, 8.56], [3.82, 0.87, 2.04], [7.81, 2.94, 7.11], [1.52, 7.6, 1.92], [10.7, 0.75, 2.8], [1.69, 1.56, 10.81], [0.98, 11.13, 7.72], [9.34, 5.99, 5.1], [0.71, 3.86, 2.71], [0.38, 5.2, 10.33], [9.28, 9.35, 6.84], [1.7, 5.87, 5.1], [6.07, 9.49, 8.67], [8.89, 9.4, 2.25], [8.92, 0.47, 9.1], [7.13, 11.93, 4.72]], "Zn": [[10.95, 11.78, 11.42], [9.25, 8.75, 10.71], [7.11, 10.8, 0.03], [10.36, 0.7, 6.15], [1.42, 10.94, 2.17], [1.67, 0.89, 4.83], [6.62, 5.87, 7.78]]}}, "density": {"method": "The volume that VASP's r²SCAN+rVV10 gave after the learned potential's quench.", "known_error": "It was 4% from the measured density (root mean square) in 45 oxide glasses and dense films.", "g_per_cm3": 6.57}, "thermal_conductivity": {"method": "Calculated by the harmonic theory of Allen and Feldman, in r²SCAN+rVV10 without spin, by our plane-wave PAW DFT code. That relaxed the cell's atoms again at its volume, to 0.003 eV/Å, and found its force constants by perturbation theory, at 500 eV and Γ. They were interpolated to 4×4×4 wavevectors, with the long-ranged forces of the Born charges. A mode's diffusivity sums its couplings to the others by the heat flux, and we gave that sum's delta function a Gaussian's standard deviation of 0.73 meV, which is four spacings of the lower half of the modes. The modes have Bose–Einstein statistics, and the structure is frozen at every temperature. Anharmonicity, the long free paths of sound waves, any electrons' heat and a film's interfaces are left out.", "known_error": "It usually reads low, and it failed its check on films. For about 55 bulk oxide glasses at room temperature, it gave a median 0.8 of the measured value, and 0.65 to 1.1 for eight in ten. About a quarter of those were measured as diffusivities, which we multiplied by our own heat capacities. For 19 oxide and nitride films the median was 0.8 too, but that range was 0.5 to 1.6, and it predicted the changes between one laboratory's films no better than assuming none. In–Zn and In–Ga–Zn oxides read 0.45 to 0.75, and no oxide of Hf or Zr could be checked. Other temperatures are nearly unchecked, and the cold values can be much lower still, as Si₃N₄'s was at 100 K.", "cautions": ["Some of these results are doubtful; see the notes after them."], "at_300_k_w_per_m_k": 0.419, "along_x_y_and_z_at_300_k_w_per_m_k": [0.443, 0.418, 0.397], "by_temperature_w_per_m_k": {"100 K": 0.273, "150 K": 0.333, "200 K": 0.373, "250 K": 0.4, "300 K": 0.419, "400 K": 0.443, "500 K": 0.457, "600 K": 0.465}, "notes_on_the_results": {"cautions": ["In this cell, some interpolated modes away from Γ are imaginary, and are left out."]}}, "dielectric_response": {"method": "Perturbation theory in r²SCAN+rVV10 by our DFT code, on a shifted 2×2×2 mesh, with the ions' part from the harmonic modes at Γ. One soft mode can dominate that part in a cell.", "known_error": "These weren't themselves checked against measurements. In 356 oxide cells both constants were a median 2% above those of a method in VASP, whose static constant erred by about 25% against measured oxides. That one was 1.6 to 1.8 times too high for five of nine films with much La or Zr, and only 0.4 to 0.6 of the four highest measured constants, those of Nb₂O₅, SrTa₂O₆, LaLuO₃ and a bismuth borate.", "electronic_dielectric_constant": 4.56, "static_dielectric_constant": 22.8, "mean_born_charges_e": {"La": 4.42, "O": -2.2, "Pb": 3.03, "Te": 3.56, "Zn": 2.3}}, "run_times": ["r²SCAN+rVV10 relaxation, perturbation theory with a field and Allen–Feldman sums in our DFT code (102 atoms): 886 s on 16 vCPUs (AMD EPYC)."]}